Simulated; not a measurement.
{"formula": "CeRu2Si2", "space_group": "I4/mmm", "property": "relaxed structure and ground state", "method": {"name": "r²SCAN+D4", "program": "dft", "in_general": "The crystal is relaxed with density functional theory in a plane-wave PAW code, using r²SCAN+D4, with spin. That is r²SCAN, a meta-GGA functional, with the D4 correction for dispersion forces. DFT starts from a learned potential's guess (PET-MAD or PET-OMat) where that lies near the starting structure, and from the starting structure too where the guess goes far. A few collinear magnetic orders are tried wherever a moment survives, and the relaxation keeps the starting symmetry unless such an order lowers it. All this is at 0 K, for perfectly ordered crystals, without zero-point energy, spin–orbit coupling or a Hubbard U. D4 adds an attraction between pairs of atoms, whose strength goes by their elements, their numbers of neighbours and their estimated charges, and a term for triples. For many elements the pairs' strength can change abruptly with the number of neighbours, which put steps of up to 40 meV per atom in the energies of their measured crystals as we scaled the cells. Such steps turned up with Be, Na, Mg, K, Ca, Cr, Mn, Fe, Co, Ni, Rb, Sr, Tc, Ru, Pd, In, Sn, Cs, Ba, Eu, Re, Os, Tl and Pb, though seldom with some of them. Smaller ones, of up to about 7 meV per atom, also turned up with some of the other elements, most often Mo and W."}, "notes": ["r²SCAN leaves the 4f electron of trivalent Ce at the Fermi level, which can make an insulator a metal. A partly filled 4f shell has several states in r²SCAN, and a calculation can end in one that is up to 0.1 eV per atom above the lowest.", "The dispersion term of r²SCAN+D4 can change abruptly with an atom's number of neighbours. As we scaled measured crystals' cells, this put steps of up to 19 meV per atom in the energies of some with Ru. We didn't check this crystal or its elements' references for such a step. One could make its cell and energy wrong."], "structure": {"cell": {"a": 4.19, "c": 9.675}, "sites": [["Ce", "2a", 0, 0, 0], ["Ru", "4d", 0, 0.5, 0.25], ["Si", "4e", 0, 0, 0.3651]], "relaxed_in": "r²SCAN+D4", "starting_structure": "a measured one from the Crystallography Open Database", "before_relaxation": {"space_group": "I4/mmm", "cell": {"a": 4.185, "c": 9.794}, "sites": [["Ce", "2a", 0, 0, 0], ["Ru", "4d", 0, 0.5, 0.25], ["Si", "4e", 0, 0, 0.3684]]}}, "values": {"volume_Å3_per_atom": 16.99, "density_g_per_cm3": 7.79, "formation_energy_eV_per_atom": -0.952, "band_gap_eV": 0.0, "magnetic_order": "ferromagnetic", "net_spin_moment_μB_per_formula_unit": 0.96, "largest_atomic_spin_moment_μB": 0.82}, "measured": ["Measured at an unlisted temperature: a = 4.185 Å and c = 9.794 Å (Lejay et al., Journal of Crystal Growth 130, 238, 1993; COD 1527725). The relaxed volume is 1.0% smaller. In the measured cell, the relaxed fractional coordinates put every atom within 0.04 Å of its measured place."], "notes_on_the_results": {"notes": ["Relaxed CeRu₂Si₂: space group I4/mmm, 5 atoms in the primitive cell, 16.99 Å³ per atom, 7.79 g/cm³", "Neighbours: Ce has 8 Ru at 3.20 Å and 8 Si at 3.24 Å [2 more Si at 3.53 Å]. Ru has 4 Si at 2.37 Å, 4 Ru at 2.96 Å and 4 Ce at 3.20 Å. Si has 4 Ru at 2.37 Å, 1 Si at 2.61 Å and 4 Ce at 3.24 Å [1 more Ce at 3.53 Å].", "Formation energy: −0.952 eV per atom, from fcc Ce (space group Fm-3m), hcp Ru (space group P6_3/mmc) and Si (space group Fd-3m).", "Magnetism: ferromagnetic, with a net moment of 0.96 μB per formula unit (μ₀M = 0.132 T). The moments within atomic spheres, whose radii are about 0.4 of each atom's shortest bond and so grow with it, are Ce 0.82 μB.", "This is the lowest state found from six collinear starts. On the structure relaxed from parallel spins, rougher runs with fewer k-points give the states these energies in meV per Ce, by the share of Ce–Ce pairs that are opposed: parallel, 0; 1/4 at 4.19 Å and 1/4 at 5.67 Å, +11.3; all at 4.19 Å and half at 5.67 Å, +17.2; half at 4.19 Å and half at 5.67 Å, +18.1. With each relaxed and with the full k-points, the best other state of short period lies 17.6 meV per Ce higher. An order that turns over less often, as with two layers up and two down, or unevenly, as with one spin in four, lies closer to parallel spins, at +12.5 meV per Ce with the full k-points, but isn't counted as the best other state. The list leaves out further states, from +21 up.", "Band gap (r²SCAN+D4): none, so it is a metal. The density of states at the Fermi level, averaged over about 0.1 eV, is 0.64 per eV per atom. Its spin polarisation is 34%, in favour of the majority spin."]}, "run_times": {"this_calculation": ["r²SCAN+D4 single point, 11 runs: from 10 s (5 atoms, 400 k-points, light settings) to 66 s (5 atoms, 12×12×12 k-mesh, spin-polarised) on 4 vCPUs, summing to 5.5 min.", "r²SCAN+D4 single point, 4 runs (spin-polarised): from 18 s (10 atoms, 256 k-points, light settings) to 3.8 min (20 atoms, 432 k-points) on 16 vCPUs (AMD EPYC), summing to 6.4 min.", "r²SCAN+D4 single point (20 atoms, 288 k-points, spin-polarised): 8.9 min on 32 vCPUs (AMD EPYC).", "r²SCAN+D4 relaxation (5 atoms, 512 k-points, spin-polarised, 7 steps): 66 s on 4 vCPUs (AMD EPYC).", "r²SCAN+D4 relaxation (10 atoms, 864 k-points, spin-polarised, 4 steps): 1.9 min on 16 vCPUs (AMD EPYC).", "r²SCAN+D4 single point with band energies (5 atoms, 12×12×12 k-mesh, bands at 284 k-points, spin-polarised): 22 s on 16 vCPUs (AMD EPYC).", "Together these used 7.5 vCPU-hours."]}}